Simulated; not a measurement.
{"film": "amorphous Ga–Zn oxide (Ga:Zn = 1:1)", "defect": "one H in an oxygen vacancy", "series": "Single H atoms in oxygen vacancies in amorphous Ga–Zn oxide (Ga:Zn = 1:1), from site to site", "method": "Plane-wave PAW DFT in our DFT code, at the one k-point (¼, ¼, ¼) and at the film's own fixed lattice. r²SCAN found the structures, with the middle of a smooth cutoff at 330 eV in the searches and then at 540 eV. HSE06, DD-PBE0 and HISS are single points at those structures, at 510 eV. DD-PBE0 has 1/ε∞ = 0.306 of exact exchange, by the film's calculated ε∞, and HISS is a double range-separated hybrid. An even number of electrons was relaxed without spin, and then tested for a lower magnetic state in r²SCAN, but in the hybrids only at saddles with a narrow gap. \"HSE06, relaxed\" is no single point, but has each structure converged again in HSE06. At each charge DFT relaxed starting structures about the site, and for a full shell that stayed there a learned potential proposed more. The lowest form at the site was taken, which needn't be the lowest in the cell. Where hops were searched, it then settled, step by step, into any lower minimum that it reaches with its electrons kept, either over less than 0.2 eV or, if that minimum is no hop away, by a way no higher than its lowest hop. Values are for the settled form unless they say otherwise. Only forms with the H on metal were searched, and a hydroxyl beside trapped electrons may lie lower. Further electrons count as the defect's if a metal within 4.2 Å of the H has a good share of them, so their trap may be a new bond beside it. Some starts at −1 moved metals or an O by 1 to 3 Å to make room for one, and how fast such a form arises is unknown. The learned potential followed up only the first round of those starts, and only where that gave a new or lower form. A formation energy has the Fermi level at the conduction edge, counts O from ½O₂ and H from ½H₂ at rest, and has Kumagai and Oba's correction for a charge's images. A level (q/q′) is the Fermi level at which those charges tie. Levels are counted from the same method's conduction edge in the perfect cell, with its atoms at rest, so a negative one is in the gap and a positive one in the band. That edge is at Γ, from a 2×2×2 mesh. Electrons that spread over more than a quarter of the atoms are the band's, and give no value. Atoms' shares and charges, lengths and harmonic wavenumbers are r²SCAN's. A free energy adds the ideal gas and three modes for each atom that comes or goes, and no other change in the film's vibrations or edges. To see whether the glass itself had relaxed, each full shell's form was undone, with any missing O put back in the best of up to 25 holes. A form one hop away wasn't, and may include such a gain. It's the end of one of the lowest few hops, and others may end lower. In, Ga and Zn count as bonded to O within 2.65, 2.35 and 2.5 Å, and to H within 2.45, 2.2 and 2.25. A bond to O is broken or made if it passes that by 0.15 Å on both sides. Coordinates are in Å from the O, the vacant site, the H or the middle of two H.", "film's_making": "The film is modelled by 8 cubic, periodic and stoichiometric cells of 162 atoms, with no surface and no hydrogen of their own. A learned potential cooled each from a melt, at 10 K/ps from 1,900 to 700 K, at no pressure. r²SCAN relaxed the cells to zero pressure, though a cube keeps a shear stress of about 1 GPa, and aged them: it put a vacancy (neutral, and +2) or a proton at each O, or a hydride beside each metal atom, relaxed, undid that and relaxed again, and kept any form that was over 0.04 eV lower with no O–O or metal–metal bond. A wider search can still find lower ones. A sputtered or ALD film isn't made so, and its structure may differ.", "known_errors": "At 34 sites r²SCAN's search was repeated with twice the effort and another seed. Of their 60 forms, 49 kept their energy within 0.05 eV. Seven came out lower, by up to 0.4 eV (about 30% of r²SCAN's gap), and four higher, by up to 0.75. Forms in five compositions were relaxed again in cells eight times as large, in r²SCAN at the lower cutoff and with no new search. Some bare vacancies then gave their electrons to the band, and fell by 0.4 to 1.5 eV (30% of r²SCAN's gap or more), so the small cell can hold forms that a film wouldn't. They were all three neutral ones whose filled level lay within 0.3 eV of the conduction edge, three of 13 from there to 0.7, and seven of nine at +1 within 0.6, but none of 13 deeper forms. With electrons kept at the defect, 39 levels moved by 0.05 eV (root mean square; 4% of that gap), and 81 formation energies by 0.06, but 20 others, in which more than five atoms move over 0.5 Å, by 0.18 (15%). At the same structures, 16 r²SCAN levels differed in VASP by 0.04 eV, and 40 formation energies by 0.07 (root mean squares; 3 and 5% of the gap). From each method's conduction edge, 29 levels lay on average 0.57 eV higher in r²SCAN than in the RPA with G₀W₀'s edge, and 0.40 higher in HSE06 (19 and 14% of G₀W₀'s gap). DD-PBE0's and HISS's differed from the RPA's by 2 and 5% of it (root mean squares), though their gaps are 17% wider. Those tests were made before starts that rearrange the film were added at −1. With about twice the starts, that form's energy then stayed within 0.05 eV at 11 of 16 sites, fell at two, by up to 0.7 eV (about half of r²SCAN's gap), and rose at three, by up to 0.5. In cells eight times as large, 20 forms with two electrons trapped beside one H were relaxed again too. Five of the nine whose filled level lay over r²SCAN's conduction edge or within 0.3 eV of it gave them to the band, but none of 11 deeper ones. With their electrons kept, their levels moved by 0.05 eV (root mean square; 3% of r²SCAN's gap). ", "lab_check": "We found no measured thermodynamic level or formation energy of this defect in an amorphous film, so those and their trends with composition are unchecked. In crystalline ZnO, r²SCAN makes H on an O site a shallow donor, as is observed. Five of hydrogen's harmonic wavenumbers in crystalline ZnO and In₂O₃ were 5.3% from measured ones in r²SCAN (root mean square, with the stretches' anharmonicity taken out), which just misses our bar of 5%. This defect's two were 8% low and 5% high. HSE06's gap of amorphous InGaZnO₄ is 21% under measured ones, and DD-PBE0's and HISS's are 8 to 9% over.", "cell": {"atoms": "Ga36 Zn36 O90", "side_Å": 12.71, "film's_density_g/cm³": 5.17}, "site": "cell 3, site 89 (GaZn3), an O that was chosen at random, apart from its cell's others", "that_O_in_the_perfect_film": {"its_metals_(and_how_many_O_each_has)": "Ga at 1.83 Å (4 O), Zn at 1.97 Å (4 O), Zn at 2.07 Å (4 O), Zn at 2.31 Å (4 O)", "Bader_charge_e": -1.32, "electron's_potential_energy_over_the_mean_at_O_eV": 0.11, "atoms_within_3.5_Å_xyz": "O 0.00 0.00 0.00; Ga -0.94 -1.22 0.99; Zn 0.05 -0.37 -1.94; Zn -0.78 1.84 0.53; Zn 1.81 1.36 0.47; O -1.75 -1.19 -1.99; O 0.77 2.81 -0.26; Ga -2.76 0.01 -0.99; O -2.39 1.69 -0.43; O -1.10 1.42 2.39; O 1.30 -1.94 -1.88; O -0.54 -1.12 2.74; O 1.88 0.66 2.30; O -2.80 -1.04 0.60; O -0.59 -2.99 0.39; O 3.20 0.17 -0.07; O -0.24 1.17 -2.98; Ga 1.18 -3.01 -0.35; Zn 2.83 -0.91 1.58; Ga 0.36 0.51 3.31"}, "cell's_gap_eV": {"r²SCAN": 1.62, "HSE06": 2.84, "DD-PBE0": 4.11, "HISS": 3.76, "HSE06, relaxed": 2.87}, "calculated_static_permittivity_in_the_correction": 10.8, "charges": [{"charge": "+1", "starting_structures": "28", "hydrogen_is": "H on metal", "hydrogen": [{"nearest_O_Å": 2.798, "its_metals": "Ga at 1.59 Å (3 O), Zn at 2.17 Å (3 O)", "Bader_charge_e": -0.44}], "from_the_chosen_site_Å": 0.27, "film's_change": {"furthest_move": "O by 0.76 Å", "move_over_0.5_Å": "2 O and 2 Zn", "bonds_broken": "1 Ga–O", "bonds_made": "2 Zn–O"}, "atoms_within_3.5_Å_xyz": "H 0.00 0.00 0.00; Ga -0.80 -1.03 0.91; Zn -0.46 2.10 0.26; Ga -2.48 0.13 -1.22; O -2.62 -0.88 0.41; O -2.05 1.79 -0.68; Zn 0.34 -0.36 -2.78; O -0.38 -0.81 2.69; O -1.44 -1.06 -2.22; O -0.47 -2.81 0.33; O -1.00 1.74 2.07; O 1.96 0.94 1.98; O 1.46 -1.79 -1.95; Ga 0.43 0.89 2.93; Ga 1.30 -2.86 -0.44; O 1.09 2.96 -0.45; Zn 2.56 1.98 0.37; Zn 2.93 -0.69 1.39; O 2.20 -2.39 1.05; O -0.17 1.39 -3.13; O 3.43 0.35 -0.22", "H's_wavenumbers_cm⁻¹": [1770, 744, 708], "formation_energy_eV": {"r²SCAN": 3.56, "HSE06": 3.67, "DD-PBE0": 4.22, "HISS": 4.25, "HSE06, relaxed": 3.69}, "of_which_the_images'_correction_in_r²SCAN_eV": 0.13, "to_add_for_a_free_energy_eV": {"for its H, against 0.05 bar of H₂": {"100 °C": 0.31}, "note": "Those two gases can't be in equilibrium together. In H₂, water sets a far lower potential for O, which wasn't calculated."}}, {"charge": "0", "starting_structures": "12, of which 3 gave electrons to the conduction band and 1 trapped their charge elsewhere in the film", "hydrogen_is": "H on metal", "hydrogen": [{"nearest_O_Å": 2.785, "its_metals": "Ga at 1.57 Å (3 O)", "Bader_charge_e": -0.43}], "trapped_electrons": {"of_the_highest_filled_level": "Ga with 3 O has 28% (and gains 0.49 e), Zn with 3 O has 16% (and gains 0.18 e)", "closest_of_those_metals": "Ga–Zn at 2.92 Å, against 3.09 in the perfect film"}, "from_the_chosen_site_Å": 0.34, "film's_change": {"furthest_move": "O by 2.51 Å", "move_over_0.5_Å": "5 O, 3 Zn and 1 Ga", "bonds_broken": "2 Ga–O and 1 Zn–O", "bonds_made": "4 Zn–O"}, "trapped_electrons'_Kohn–Sham_level_eV": {"r²SCAN": -1.17, "HSE06": -1.94, "DD-PBE0": -3.1, "HISS": -2.65, "HSE06, relaxed": -1.85}, "formation_energy_eV": {"r²SCAN": 4.83, "HSE06": 4.75, "DD-PBE0": 4.81, "HISS": 5.12, "HSE06, relaxed": 4.74}}, {"charge": "−1", "starting_structures": "117, of which 39 gave electrons to the conduction band and 3 trapped their charge elsewhere in the film", "hydrogen_is": "H on metal", "hydrogen": [{"nearest_O_Å": 2.774, "its_metals": "Ga at 1.56 Å (3 O)", "Bader_charge_e": -0.43}], "trapped_electrons": {"of_the_highest_filled_level": "Ga with 3 O has 24% (and gains 0.76 e), Zn with 3 O has 20% (and gains 0.41 e)", "closest_of_those_metals": "Ga–Zn at 2.47 Å, against 3.09 in the perfect film"}, "from_the_chosen_site_Å": 0.45, "film's_change": {"furthest_move": "O by 2.60 Å", "move_over_0.5_Å": "6 O, 3 Zn and 1 Ga", "bonds_broken": "2 Ga–O and 1 Zn–O", "bonds_made": "5 Zn–O"}, "atoms_within_3.5_Å_xyz": "H 0.00 0.00 0.00; Ga -0.99 -0.84 0.86; Zn 1.88 1.96 0.09; O -0.70 -2.66 0.33; Zn 0.12 -0.14 -2.78; O -0.69 -0.46 2.67; O 1.70 1.20 1.87; Ga -2.47 0.64 -1.17; O 1.26 -1.59 -1.95; O -1.64 -0.77 -2.19; O -2.80 -0.61 0.40; Ga 1.07 -2.65 -0.44; Zn -1.26 2.60 -0.26; Ga 0.08 1.29 2.67; O 1.94 -2.13 1.05; Zn 2.71 -0.44 1.38; O -1.30 2.19 1.79; O 3.16 0.61 -0.28; O 0.69 3.15 -0.70", "H's_wavenumbers_cm⁻¹": [1878, 722, 658], "trapped_electrons'_Kohn–Sham_level_eV": {"r²SCAN": -1.05, "HSE06": -1.82, "DD-PBE0": -2.95, "HISS": -2.45, "HSE06, relaxed": -1.77}, "formation_energy_eV": {"r²SCAN": 4.15, "HSE06": 3.76, "DD-PBE0": 3.32, "HISS": 3.81, "HSE06, relaxed": 3.74}, "of_which_the_images'_correction_in_r²SCAN_eV": 0.08, "to_add_for_a_free_energy_eV": {"note": "Those two gases can't be in equilibrium together. In H₂, water sets a far lower potential for O, which wasn't calculated."}}], "level_(+1/−1)_from_the_conduction_edge_eV": {"r²SCAN": 0.29, "HSE06": 0.05, "DD-PBE0": -0.45, "HISS": -0.22, "HSE06, relaxed": 0.02}, "stable_charge_at_the_conduction_edge,_before_any_hop": {"r²SCAN": "+1", "HSE06": "+1", "DD-PBE0": "−1", "HISS": "−1", "HSE06, relaxed": "+1"}, "those_methods_agree_on_it": false, "formation_energy_of_this_site's_vacancy_with_no_H,_before_any_settling_elsewhere,_by_charge_eV": {"+2": {"r²SCAN": 5.34, "HSE06": 5.71, "DD-PBE0": 6.84, "HISS": 6.89, "HSE06, relaxed": 5.75}, "0": {"r²SCAN": 3.94, "HSE06": 3.76, "DD-PBE0": 3.89, "HISS": 4.26, "HSE06, relaxed": 3.75}}, "energy_of_filling_it_from_H₂,_for_each_H,_with_electrons_at_the_conduction_edge_eV": {"from charge 0 to +1": {"r²SCAN": -0.38, "HSE06": -0.09, "DD-PBE0": 0.33, "HISS": -0.01, "HSE06, relaxed": -0.06}, "from charge +2 to +1": {"r²SCAN": -1.77, "HSE06": -2.05, "DD-PBE0": -2.62, "HISS": -2.64, "HSE06, relaxed": -2.07}}, "notes": ["At charge −1, the film doesn't go back once the defect is undone, but in r²SCAN stays 0.42 eV over where it began."], "note_on_the_runs": "A run of rough relaxations has up to four, with the time of all and the steps of the longest.", "run_times": ["rough r²SCAN relaxations of a search, in our DFT code, 83 runs (162 atoms): 131 to 2,586 s each on 4 vCPUs (AMD EPYC, AMD EPYC 9755, Intel Xeon).", "relaxations with a learned potential, and not DFT, 2 runs (162 atoms): 4 to 7 s each on one shared H100.", "r²SCAN relaxation and single point, in our DFT code, 2 runs (162 atoms): 12 s each on one H100.", "single points in HSE06, DD-PBE0, HISS, with the search for lower states, in our DFT code, 5 runs (162 atoms): 36 to 138 s each on one H100.", "HSE06 relaxation and single point, in our DFT code, 5 runs (162 atoms): 20 to 56 s each on one H100.", "rough r²SCAN relaxations of a search, in our DFT code, 2 runs (162 atoms): 13 to 16 s each on one H100.", "r²SCAN force constants by finite differences, in our DFT code, 3 runs (162 atoms): 242 to 548 s each on 8 vCPUs (AMD EPYC 9755, Intel Xeon).", "r²SCAN relaxation and single point, in our DFT code, 4 runs (162 atoms): 260 to 483 s each on 8 vCPUs (AMD EPYC 9755, Intel Xeon).", "the molecule O₂ in each method, in our DFT code (2 atoms): 79 s on one H200.", "the molecule H₂ in each method, in our DFT code (2 atoms): 50 s on one H200.", "single points in r²SCAN, HSE06, DD-PBE0, HISS, with the search for lower states, in our DFT code (162 atoms): 125 s on one H100.", "single points in HSE06, with the search for lower states, in our DFT code (162 atoms): 37 s on one H100."]}